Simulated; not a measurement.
{"formula": "Na3Zn2RhO6", "space_group": "C2/m", "property": "relaxed structure and formation energy", "method": {"name": "r²SCAN", "program": "dft", "known_error": "On oxides and halides in our tests, it missed measured formation enthalpies by 0.07 eV per atom and volumes by 1% on average. Its competing phases and elements may have used any of our builds. Put on one zero, their energies agreed within 0.13 meV per atom in nine of ten, but about one magnetic run in fifty ended in another state."}, "notes": ["A learned potential took the relaxation's first steps, and DFT finished it. No distortion of lower symmetry was looked for, except any that an order of spins or orbitals brings, so the crystal may be unstable against one.", "The hull is built from a list of measured and predicted phases of these elements, in the same method. Most of those were relaxed by a learned potential and then loosely by DFT, which in a few left the potential's cell as it was.", "In our tests the cohesive energies of 22 transition metals missed by 0.4 eV per atom on average, and a compound carries its elements' errors in proportion.", "A label such as Na1 counts that element's sites, in the structure's order.", "The formation energy is relative to bcc Na, hcp Zn, fcc Rh and O₂ molecules.", "Our list of phases has no other structure of this formula, so none was compared.", "Without a U, r²SCAN can turn an insulating oxide or halide with moments into a metal.", "The calculation leaves out spin–orbit coupling, which is strong on Rh, and can change or remove the moments, and with them the order and any gap.", "r²SCAN can give a metal moments that are too large, or that the real one lacks, and can choose the wrong order."], "caution": "Some of these results are doubtful; see the notes after them.", "values": {"formation_energy_eV_per_atom": -1.464, "energy_above_hull_meV_per_atom": 15, "cohesive_energy_eV_per_atom": 3.85, "band_gap_eV": 0.0, "states_at_fermi_level_per_eV_per_atom": 0.19, "unenhanced_sommerfeld_coefficient_mJ_per_K2_per_mol_of_atoms": 0.46, "density_g_per_cm3": 5.16, "volume_Å3_per_atom": 10.7, "magnetic_order": "antiferromagnetic", "kind_of_order_is_decided_in_this_method": false, "net_moment_μB_per_formula_unit": 0.0, "dimensions_of_bonding": 3, "is_polar": false, "nearest_neighbours_Å": {"Rh–O": 1.98, "Zn–O": 2.11, "Na–O": 2.32}, "neighbours": {"Na1": "6 O (4 at 2.32 and 2 at 2.44 Å) [NaO₆ octahedron, angles 78 to 102°]", "Na2": "6 O (2 at 2.32, 2 at 2.34 and 2 at 2.40 Å) [NaO₆ octahedron, angles 77 to 100°]", "Zn": "6 O (4 at 2.11 and 2 at 2.12 Å) [ZnO₆ octahedron, angles 80 to 97°]", "Rh": "6 O (2 at 1.98 and 4 at 1.99 Å) [RhO₆ octahedron, angles 86 to 94°]", "O1": "1 Rh at 1.98 Å, 2 Zn at 2.11 Å and 3 Na (2 at 2.34 and 1 at 2.44 Å)", "O2": "1 Rh at 1.99 Å, 2 Zn at 2.11 and 2.12 Å and 3 Na (2 at 2.32 and 1 at 2.40 Å)"}, "shortest_distances_of_other_pairs_Å": {"Na–Na": 3.03, "Zn–Rh": 3.07, "Zn–Zn": 3.07, "Na–Zn": 3.15, "Na–Rh": 3.16}, "lowest_mixture_of_other_formulas": [{"formula": "Na3RhO4", "space_group": "C2/m", "share_of_atoms": 0.667, "formation_energy_eV_per_atom": -1.4, "structure_is_from": "our own calculations"}, {"formula": "ZnO", "space_group": "P6_3mc", "share_of_atoms": 0.333, "formation_energy_eV_per_atom": -1.636, "structure_is_from": "the Materials Project"}], "energy_above_that_mixture_meV_per_atom": 15}, "structure": {"cell": {"a": 5.318, "b": 9.203, "c": 5.542, "beta": 108.82}, "sites": [["Na", "2a", 0, 0, 0], ["Na", "4g", 0, 0.3293, 0], ["Zn", "4h", 0, 0.1668, 0.5], ["Rh", "2d", 0, 0.5, 0.5], ["O", "4i", 0.2543, 0, 0.7031], ["O", "8j", 0.2254, 0.3424, 0.7053]], "relaxed_in": "r²SCAN", "before_relaxation": {"source": "a calculated one from the Alexandria database", "space_group": "C2/m", "cell": {"a": 5.415, "b": 9.371, "c": 5.632, "beta": 108.87}, "sites": [["Na", "2a", 0, 0, 0], ["Na", "4g", 0, 0.3301, 0], ["Zn", "4h", 0, 0.1668, 0.5], ["Rh", "2d", 0, 0.5, 0.5], ["O", "4i", 0.2539, 0, 0.7026], ["O", "8j", 0.2254, 0.3425, 0.7051]]}}, "notes_on_the_results": {"notes": ["The states at the Fermi level are averaged over about 0.1 eV. Its bands overlap so little that this average may be what gives it most of them, so they and the Sommerfeld coefficient are only rough.", "Through its 6 O, each Na shares edges with 6 Na, 4 Zn and 2 Rh, and corners with 4 Zn and 2 Rh. Through its 6 O, Zn shares edges with 6 Na, 3 Zn and 3 Rh, and corners with 6 Na. Through its 6 O, Rh shares edges with 6 Na and 6 Zn, and corners with 6 Na.", "The relaxed crystal is itself among the listed phases, one from Alexandria.", "The magnetic order is undecided, since the lowest states are too close to rank with confidence.", "It has no gap, as the valence and conduction bands overlap, by at least 0.07 eV."]}, "run_times": {"relaxation_and_ground_state": ["The learned potential PET-MAD, first guess at the structure, which DFT may not use (12 atoms): 9 s on 4 vCPUs (AMD EPYC).", "r²SCAN single point, 2 runs (12 atoms): 15 s (240 k-points, light settings) and 18 s (84 k-points, spin-polarised) on 4 vCPUs (Intel Xeon).", "r²SCAN single point, 11 runs (spin-polarised): from 8 s (12 atoms, 240 k-points, light settings) to 53 s (24 atoms, 400 k-points) on 16 vCPUs (Intel Xeon), summing to 4.0 min.", "r²SCAN relaxation (12 atoms, 288 k-points, spin-polarised, 6 steps): 23 s on 16 vCPUs (Intel Xeon).", "r²SCAN single point with band energies, 3 runs (24 atoms, 400 k-points, spin-polarised): from 53 s (bands at 22 k-points) to 74 s (bands at 284 k-points) on 16 vCPUs (Intel Xeon), summing to 3.1 min.", "Together these used 2.1 vCPU-hours."]}}